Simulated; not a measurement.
{"formula": "C10H10AgBF4N4S", "space_group": "P2_12_12", "property": "band gap", "method": {"name": "HSE06, without phonons or spin–orbit coupling, but for the values that name the coupling", "program": "dft", "known_error": "In our tests on 80 compounds of Cu or Ag, HSE06 missed the measured gap by 0.35 eV on average, and was usually too narrow."}, "notes": ["Coordinates of k are in the reciprocal axes of the conventional cell."], "values": {"band_gap_eV": 3.97, "gap_type": "indirect", "valence_top_at": "Γ", "conduction_bottom_at": "zone-boundary point k = (0.5, 0.5, 0.5)", "least_direct_gap_eV": 4.02, "least_direct_gap_at": "zone-boundary point k = (0.5, 0.5, 0)", "band_gap_with_spin_orbit_eV": 3.94}, "structure": {"cell": {"a": 7.498, "b": 8.488, "c": 10.007}, "sites": [["Ag", "2a", 0, 0, 0.0134], ["B", "2b", 0, 0.5, 0.2803], ["C", "4c", 0.0353, 0.2201, 0.744], ["C", "4c", 0.123, 0.3313, 0.6677], ["C", "4c", 0.1732, 0.0682, 0.3381], ["C", "4c", 0.1631, 0.319, 0.9322], ["C", "4c", 0.2323, 0.4387, 0.7337], ["N", "4c", 0.0546, 0.2139, 0.8773], ["N", "4c", 0.2473, 0.9306, 0.1331], ["H", "4c", 0.0555, 0.8642, 0.6994], ["H", "4c", 0.106, 0.3375, 0.5602], ["H", "4c", 0.1195, 0.1551, 0.2684], ["H", "4c", 0.179, 0.3151, 0.0398], ["H", "4c", 0.2349, 0.6277, 0.5938], ["S", "2a", 0, 0, 0.4503], ["F", "4c", 0.0393, 0.6304, 0.1993], ["F", "4c", 0.1481, 0.4654, 0.3614]], "relaxed_in": "r²SCAN+rVV10", "starting_structure": "a measured one from the Crystallography Open Database"}, "ground_state": {"method": "r²SCAN+rVV10", "program": "dft", "energy_above_hull_meV_per_atom": 227, "band_gap_eV": 2.91, "magnetic_order": "none"}, "notes_on_the_results": {"notes": ["The gap with spin–orbit coupling is HSE06's, less the 0.03 eV that the coupling takes from the gap in r²SCAN on this structure."]}, "run_times": {"this_property": ["HSE06 single point with band energies (62 atoms, 3×3×3 k-mesh, bands at 7 k-points): 50 s on 32 vCPUs (AMD EPYC).", "r²SCAN single point, 2 runs (62 atoms): 15 s (3×3×3 k-mesh) and 29 s (72 k-points) on 16 vCPUs (AMD EPYC).", "r²SCAN single point with band energies, 2 runs (62 atoms, 3×3×3 k-mesh): 22 s (bands at 15 k-points) and 35 s (bands at 44 k-points) on 16 vCPUs (AMD EPYC).", "r²SCAN+SOC single point with band energies (62 atoms, 3×3×3 k-mesh, with a search for the band edges over many further k-points): 3.2 min on 16 vCPUs (AMD EPYC).", "Together these used 1.8 vCPU-hours.", "Of these, the runs added for a study of the band edges with spin–orbit coupling (methods run: r²SCAN, r²SCAN+SOC) used 78 vCPU-minutes.", "A calculation may also rest on runs that weren't added for it."]}}